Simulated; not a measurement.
{"formula": "Hf6IrAl2", "space_group": "P-62m", "property": "relaxed structure and formation energy", "method": {"name": "r²SCAN", "program": "dft", "known_error": "On alloys and other crystals with few anions or none in our tests, it missed measured formation enthalpies by 0.05 eV per atom and volumes by 1.5% on average. Its competing phases and elements may have used any of our builds. Put on one zero, their energies agreed within 0.13 meV per atom in nine of ten, but about one magnetic run in fifty ended in another state."}, "notes": ["A learned potential took the relaxation's first steps, and DFT finished it. No distortion of lower symmetry was looked for, except any that an order of spins or orbitals brings, so the crystal may be unstable against one.", "The values with spin–orbit coupling rest on a further run, with no atom moved. All the others leave it out.", "The hull is built from a list of measured and predicted phases of these elements, in the same method. Most of those were relaxed by a learned potential and then loosely by DFT, which in a few left the potential's cell as it was.", "In our tests the cohesive energies of 22 transition metals missed by 0.4 eV per atom on average, and a compound carries its elements' errors in proportion.", "The states at the Fermi level are averaged over about 0.1 eV.", "A label such as Hf1 counts that element's sites, in the structure's order.", "The formation energy is relative to hcp Hf, fcc Ir and fcc Al.", "Our list of phases has no other structure of this formula, so none was compared."], "values": {"formation_energy_eV_per_atom": -0.49, "energy_above_hull_meV_per_atom": 12, "cohesive_energy_eV_per_atom": 6.32, "band_gap_eV": 0.0, "states_at_fermi_level_per_eV_per_atom": 0.88, "unenhanced_sommerfeld_coefficient_mJ_per_K2_per_mol_of_atoms": 2.06, "density_g_per_cm3": 12.12, "volume_Å3_per_atom": 20.06, "magnetic_order": "none", "formation_energy_with_spin_orbit_eV_per_atom": -0.496, "band_gap_with_spin_orbit_eV": 0.0, "states_at_fermi_level_with_spin_orbit_per_eV_per_atom": 0.88, "dimensions_of_bonding": 3, "is_polar": false, "nearest_neighbours_Å": {"Hf–Ir": 2.66, "Hf–Al": 2.94}, "neighbours": {"Hf1": "4 Al at 2.94 Å, 1 Ir at 3.15 Å and 8 Hf (2 at 3.16, 4 at 3.23 and 2 at 3.32 Å)", "Hf2": "2 Ir at 2.66 Å (77° apart), 2 Al at 2.96 Å and 10 Hf at 3.16 to 3.60 Å", "Ir": "9 Hf (6 at 2.66 and 3 at 3.15 Å)", "Al": "9 Hf (6 at 2.94 and 3 at 2.96 Å)"}, "shortest_distances_of_other_pairs_Å": {"Ir–Ir": 3.32, "Al–Al": 3.32}, "lowest_mixture_of_other_formulas": [{"formula": "Hf4Al3", "space_group": "P6/mmm", "share_of_atoms": 0.518, "formation_energy_eV_per_atom": -0.446, "structure_is_from": "the Materials Project"}, {"formula": "Hf2Ir", "space_group": "Pnma", "share_of_atoms": 0.333, "formation_energy_eV_per_atom": -0.812, "structure_is_from": "OQMD"}, {"formula": "Hf", "share_of_atoms": 0.148}], "energy_above_that_mixture_meV_per_atom": 12}, "structure": {"cell": {"a": 7.918, "c": 3.325}, "sites": [["Hf", "3f", 0.3973, 0, 0], ["Hf", "3g", 0.7373, 0, 0.5], ["Ir", "1a", 0, 0, 0], ["Al", "2d", "1/3", "2/3", 0.5]], "relaxed_in": "r²SCAN", "before_relaxation": {"source": "a calculated one from the Alexandria database", "space_group": "P-62m", "cell": {"a": 7.946, "c": 3.324}, "sites": [["Hf", "3f", 0.3968, 0, 0], ["Hf", "3g", 0.736, 0, 0.5], ["Ir", "1a", 0, 0, 0], ["Al", "2d", "1/3", "2/3", 0.5]]}}, "notes_on_the_results": {"notes": ["The relaxed crystal is itself among the listed phases, one built by analogy with a form of Hf₆CoAl₂.", "No lower state came from starting with parallel or opposed spins."]}, "run_times": {"relaxation_and_ground_state": ["The learned potential PET-MAD, first guess at the structure, which DFT may not use (9 atoms): 13 s on 4 vCPUs (AMD EPYC).", "r²SCAN single point, 16 runs (9 atoms): from 13 s (275 k-points, light settings) to 50 s (275 k-points, spin-polarised, light settings) on 4 vCPUs (AMD EPYC), summing to 8.0 min.", "r²SCAN single point, 3 runs (18 atoms, spin-polarised, light settings): from 18 s (150 k-points) to 48 s (198 k-points) on 16 vCPUs (AMD EPYC), summing to 95 s.", "r²SCAN relaxation (9 atoms, 275 k-points, 5 steps): 43 s on 4 vCPUs (AMD EPYC).", "r²SCAN relaxation (9 atoms, 735 k-points, 4 steps): 16 s on 16 vCPUs (AMD EPYC).", "r²SCAN single point with band energies (9 atoms, 300 k-points, bands at 144 k-points): 15 s on 16 vCPUs (AMD EPYC).", "r²SCAN single point with density of states (9 atoms, 144 k-points, 1,152-point k-mesh for the density of states): 27 s on 4 vCPUs (AMD EPYC).", "r²SCAN+SOC single point with density of states (9 atoms, 144 k-points, 1,152-point k-mesh for the density of states): 30 s on 16 vCPUs (AMD EPYC).", "Together these used 79 vCPU-minutes."]}}